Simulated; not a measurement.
{"formula": "Ag2AlTi2S6", "space_group": "C2/m", "property": "band gap", "method": {"name": "HSE06, without phonons or spin–orbit coupling", "program": "dft", "known_error": "In our tests on 44 magnetic insulators of 3d metals, HSE06 missed the measured gap, mostly an edge of absorption, by 0.7 eV on average, and was usually too wide."}, "notes": ["Whether the gap is direct is judged in the zone of the magnetic cell, which is twice as large as the crystal's primitive cell and folds its bands.", "HSE06 can hold up moments and open a false gap in a compound that is really a metal, as many with one d electron or a mixed valence are.", "The remaining notes are on the crystal's structure and ground state.", "r²SCAN can choose the wrong magnetic order, or give one to a crystal that really has none."], "caution": "The crystal's structure or ground state is in some doubt; see the notes after the results.", "structure": {"cell": {"a": 6.095, "b": 10.654, "c": 8.071, "beta": 124.49}, "sites": [["Ag", "4g", 0, 0.1433, 0], ["Al", "2c", 0, 0, 0.5], ["Ti", "4h", 0, 0.3502, 0.5], ["S", "4i", 0.4942, 0, 0.719], ["S", "8j", 0.009, 0.1645, 0.3049]], "relaxed_in": "r²SCAN", "starting_structure": "a calculated one from the Alexandria database"}, "values": {"band_gap_eV": 1.28, "gap_type": "indirect, but nearly direct", "least_direct_gap_eV": 1.3, "sizes_of_the_largest_moments_within_atomic_spheres_μB": {"Ti": 0.41}}, "ground_state": {"method": "r²SCAN", "program": "dft", "energy_above_hull_meV_per_atom": 76, "band_gap_eV": 0.31, "magnetic_order": "antiferromagnetic"}, "notes_on_the_results": {"notes": ["The remaining notes are on the crystal's structure and ground state.", "The crystal's relaxation moved far from the starting structure."]}, "run_times": {"this_property": ["HSE06 single point with band energies (22 atoms, 18 k-points, bands at 6 k-points, spin-polarised): 68 s on 16 vCPUs (AMD EPYC)."]}}